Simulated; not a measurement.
{"formula": "Cs2PaIBr5", "space_group": "I4mm", "property": "effective masses", "method": {"name": "r²SCAN+rVV10 without spin–orbit coupling or phonons, as the bare bands' conductivity masses, averaged over each edge's carriers at 300 K", "program": "The DFT code and BoltzTraP2 26.3.1"}, "notes": ["A carrier's mass is the harmonic mean over directions.", "The distance to the next band is the least at one k-point, among the states within 0.1 eV of the edge.", "The moments are held in their order, which a real crystal may have lost at 300 K. Another order, even of nearly the same energy, can halve or double a heavy mass.", "Values are capped at 50 mₑ. A heavier mass is only rough, and the interpolation's noise can make it far too light.", "In reality an actinide's 5f bands are much changed by spin–orbit coupling and by correlation, which are left out, so the figures for any edge that is made of them are only a rough guide.", "The remaining notes are on the crystal's structure and ground state.", "Few compounds of Pa have been made, so a missing competing phase is likelier than usual.", "A partly filled 5f shell has several states in r²SCAN, and a calculation can end in one that is up to 0.1 eV per atom above the lowest, with another gap and another ranking of the magnetic orders.", "r²SCAN puts the filled 5f levels of protactinium too high and the empty ones too low, so the real gap may be much wider than r²SCAN's, as it was by 1.5 to 2 eV in our tests of three dioxides.", "With spin–orbit coupling a gap in r²SCAN+rVV10 is usually too narrow, so it needn't be nearer the real one than the gap without.", "r²SCAN+rVV10 can choose the wrong magnetic order, or give one to a crystal that really has none."], "caution": "Some of these results are doubtful; see the notes after them.", "values": {"electron_mass_mₑ": 21, "electron_masses_by_direction_mₑ": {"in the ab plane": 15, "along c": "over 50"}, "electron_density_of_states_mass_mₑ": 19, "effective_density_of_conduction_states_at_300_K_per_cm3": 2.1e+21, "distance_to_the_next_conduction_band_of_its_spin_eV": 0.0, "hole_mass_mₑ": "over 50", "hole_masses_by_direction_mₑ": {"in the ab plane": "over 50", "along c": "over 50"}, "hole_density_of_states_mass_mₑ": 22, "effective_density_of_valence_states_at_300_K_per_cm3": 2.6e+21, "distance_to_the_next_valence_band_of_its_spin_eV": 1.92}, "structure": {"cell": {"a": 7.898, "c": 11.294}, "sites": [["Cs", "4b", 0, 0.5, 0], ["Pa", "2a", 0, 0, 0.2475], ["I", "2a", 0, 0, 0.516], ["Br", "2a", 0, 0, -0.0001], ["Br", "8c", 0.2498, 0.2498, 0.2533]], "relaxed_in": "r²SCAN+rVV10", "starting_structure": "a calculated one from the Alexandria database"}, "ground_state": {"method": "r²SCAN+rVV10", "program": "dft", "energy_above_hull_meV_per_atom": 5, "magnetic_order": "antiferromagnetic", "kind_of_order_is_decided_in_this_method": false}, "notes_on_the_results": {"notes": ["Electrons: 14.7 mₑ in the ab plane and 160 along c, with a harmonic mean of 21.1. Their density-of-states mass, with all bands and valleys, is 19.0 mₑ. At the edge's own wavevector, the next band of its spin lies 0.03 eV higher. Among the states within 0.1 eV of the edge, that vertical distance falls to zero.", "Holes: 5000 mₑ in the ab plane and over 100000 along c, with a harmonic mean of 7400. Their density-of-states mass, with all bands and valleys, is 22.0 mₑ. At the edge's own wavevector, the next band of its spin lies 2.31 eV lower. Among the states within 0.1 eV of the edge, that vertical distance falls to about 1.92 eV.", "The gap of these bands, 1.27 eV, is well under HSE06's, 3.34, so their edges may be other states than the real ones, or have other shapes.", "The magnetic cell is twice as large as the crystal's primitive cell. That folds the bands, so the next band can be the same one, brought from another wavevector.", "A check of the slopes at some points suggests that the interpolation makes the electrons about 8% too heavy.", "The remaining notes are on the crystal's structure and ground state.", "The ground state's moments on protactinium are the spins alone, without the orbital moments that spin–orbit coupling brings. The real moments on protactinium, and their order, may be quite different, or they may vanish.", "The magnetic order is undecided, since the lowest states are too close to rank with confidence. The spins lie 7.9 Å or more apart and hardly couple, so they would be paramagnetic at all but the lowest temperatures.", "The gap depends on the order: in r²SCAN+rVV10 and on the same k-points, another state, with a net moment of 1.0 μB per formula unit, has a gap that is 0.08 eV narrower."], "on_the_method": {"known_error": "We have no test on magnets or on bands as narrow as its electrons' and holes', whose masses depend strongly on the functional, and whose real carriers often hop as small polarons."}}, "run_times": {"this_property": ["r²SCAN+rVV10 single point with band energies, 6 runs (18 atoms, 64 k-points, spin-polarised): from 16 s (bands at 1 k-point) to 2.6 min (bands at 320 k-points) on 16 vCPUs, summing to 7.7 min.", "BoltzTraP2, band interpolation and Boltzmann transport (18 atoms, 20 bands, 129 irreducible k-points): 4 s on 4 vCPUs (AMD EPYC).", "Together these used 2.1 vCPU-hours."]}}